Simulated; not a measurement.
{"formula": "Ba5Ca", "space_group": "P4/mmm", "property": "plasma frequency and Fermi velocity", "method": {"name": "r²SCAN", "program": "The DFT code and BoltzTraP2 26.3.1", "known_error": "In our tests on 28 metals, its plasma frequencies missed the measured ones by 13% in the median and were mostly too high, most of all in the magnets Fe and FeSn, at 1.7 and 2.6 times the measured."}, "notes": ["BoltzTraP2 interpolated the bands from 945 irreducible k-points. The sums over the Fermi surface are at 300 K, without spin–orbit coupling. The plasma frequency is Drude's, unscreened. All electrons are taken to have one mean free path λ, which isn't calculated. Correlations that make electrons heavier are left out.", "These are the figures of the magnetic order that is given, and can change much with that order."], "caution": "The crystal's structure or ground state is in some doubt; see the notes after the results.", "values": {"plasma_frequency_eV": 1.87, "rms_fermi_velocity_1e5_m_per_s": 3.28, "resistivity_times_mean_free_path_1e-16_ohm_m2": 49.5, "lowest_plasma_frequency_eV": 1.76, "highest_plasma_frequency_eV": 2.07, "resistivity_times_mean_free_path_along_best_axis_1e-16_ohm_m2": 41.2, "resistivity_times_mean_free_path_along_worst_axis_1e-16_ohm_m2": 55.1}, "structure": {"cell": {"a": 4.945, "c": 15.502}, "sites": [["Ba", "1a", 0, 0, 0], ["Ba", "2g", 0, 0, 0.3498], ["Ba", "2h", 0.5, 0.5, 0.1743], ["Ca", "1d", 0.5, 0.5, 0.5]], "relaxed_in": "r²SCAN", "starting_structure": "a calculated one from the Alexandria database"}, "ground_state": {"method": "r²SCAN", "program": "dft", "energy_above_hull_meV_per_atom": 0, "magnetic_order": "ferromagnetic", "kind_of_order_is_decided_in_this_method": false}, "notes_on_the_results": {"notes": ["The plasma frequency is 1.76 eV in the ab plane and 2.07 along c, with a root mean square of 1.87.", "The resistivity times λ is 55.1 × 10⁻¹⁶ Ω m² in the ab plane and 41.2 along c, with a harmonic mean of 49.5.", "The mean plasma frequency is 1.48 eV for the majority spin and 1.14 eV for the minority spin, which add in squares. In these sums the two spins have 0.45 and 0.33 states per eV and atom, with root-mean-square velocities of 3.42 and 3.09 × 10⁵ m/s. With one relaxation time, the current's spin polarisation is 25%, in favour of the majority spin.", "The remaining notes are on the crystal's structure and ground state.", "DFT often gives a metal weak moments that the real one lacks, so this one's may not be real."]}, "run_times": {"this_property": ["r²SCAN single point with band energies, 9 runs (6 atoms, 256 k-points, spin-polarised): from 29 s (bands at 30 k-points) to 70 s (bands at 945 k-points) on 16 vCPUs (AMD EPYC), summing to 7.3 min.", "BoltzTraP2, band interpolation and Boltzmann transport, 5 runs (6 atoms): from 3 s (16 bands, 30 irreducible k-points) to 13 s (20 bands, 945 irreducible k-points) on 4 vCPUs (AMD EPYC), summing to 30 s.", "Together these used 2.0 vCPU-hours."]}}